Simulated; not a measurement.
{"formula": "PuMn2Si2", "space_group": "I4/mmm", "property": "magnetic ground state among collinear orders", "method": {"name": "r²SCAN", "program": "dft", "known_error": "On compounds of Ce, Yb and the actinides in our tests, it told rightly whether a magnet has a net moment or is an antiferromagnet in 29 of 41, and gave moments to 30 of 43 that have no magnetic order."}, "notes": ["The moments are spins alone, and a site's is that within a sphere whose radius is about 0.4 of its atom's shortest bond.", "The values with spin–orbit coupling rest on a further run, with no atom moved and the spins started along c. All the others leave it out. A small change in an actinide's spin doesn't show that the coupling matters little.", "A partly filled 5f shell has several states in r²SCAN, and a calculation can end in one that is up to 0.1 eV per atom above the lowest, with another gap and another ranking of the magnetic orders. In our tests, r²SCAN's volumes for metals with moments on plutonium ran from 6% too small to 10% too large.", "The moments on plutonium are the spins alone, without the orbital moment, which opposes the spin and is usually as large or larger. The real moments on plutonium, and their order, may be quite different, and in many such metals they vanish. With five 5f electrons plutonium's real moment is about 1 μB at most, and with six it is zero, so a larger spin here doesn't mean a larger real moment.", "The fillings of the 5f orbitals in these states weren't compared, so some of the difference between them may not be a coupling of the spins.", "Plain r²SCAN's moments in the antiferromagnetic metals that we tested were about right where the measured ones are large, but 1 to 2 μB too high where those are about 2 μB or less. Plain r²SCAN also gives moments, small or large, to many metals that have no magnetic order.", "DFT can miss strong correlation in the 5f bands of plutonium, so the real states at the Fermi level may be quite different.", "r²SCAN's large moments on Mn made several metals' volumes over 5% too large in our tests."], "caution": "Some of these results are doubtful; see the notes after them.", "values": {"magnetic_order": "antiferromagnetic", "kind_of_order_is_decided_in_this_method": true, "net_moment_μB_per_formula_unit": 0.0, "site_moments_μB": {"Pu": [4.88, -4.88], "Mn": [3.33, -3.33], "Si": [0.04, -0.04]}, "with_spin_orbit": {"sizes_of_spin_moments_μB": {"Pu": 4.64, "Mn": 3.33}}, "without_it_on_the_same_k_points": {"sizes_of_spin_moments_μB": {"Pu": 4.88, "Mn": 3.33}}, "list_of_orders": [{"order": "the ground state's order (spins opposed in half of the Mn–Mn pairs at 2.84 Å, 3/4 of the Mn–Pu pairs at 3.31 Å and half of the Mn–Mn pairs at 5.25 Å)", "energy_meV_per_magnetic_atom": -172}, {"order": "spins opposed in all of the Mn–Mn pairs at 2.84 Å, half of the Mn–Pu pairs at 3.31 Å and none of the Mn–Mn pairs at 5.25 Å", "energy_meV_per_magnetic_atom": -139}, {"order": "spins opposed in all of the Mn–Mn pairs at 2.84 Å, half of the Mn–Pu pairs at 3.31 Å and all of the Mn–Mn pairs at 5.25 Å", "energy_meV_per_magnetic_atom": -134}, {"order": "Mn opposed to Pu (spins opposed in none of the Mn–Mn pairs at 2.84 Å, all of the Mn–Pu pairs at 3.31 Å and none of the Mn–Mn pairs at 5.25 Å)", "energy_meV_per_magnetic_atom": -124}, {"order": "parallel spins", "energy_meV_per_magnetic_atom": 0}]}, "structure": {"cell": {"a": 4.015, "c": 10.503}, "sites": [["Pu", "2a", 0, 0, 0], ["Mn", "4d", 0, 0.5, 0.25], ["Si", "4e", 0, 0, 0.3873]], "relaxed_in": "r²SCAN", "starting_structure": "a calculated one from the Materials Project"}, "ground_state": {"method": "r²SCAN", "program": "dft", "energy_above_hull_meV_per_atom": 0}, "notes_on_the_results": {"notes": ["By their coarse meshes of k-points, the list's energies can be several meV off.", "Spins are opposed in half of the Mn–Mn pairs at 2.84 Å and in 3/4 of the Mn–Pu pairs at 3.31 Å. The spins form alternating (101) layers, 0.9 to 1.9 Å apart.", "This is the lowest state found from 22 collinear starts. The list's distances and energies, per Pu or Mn atom, are from rougher runs with fewer k-points, on one structure close to the final one. With the two compared states relaxed and with the full k-points, this state lies 171 meV per Pu or Mn atom below parallel spins. The list leaves out further states, from −94 up.", "In its magnetic order, a distortion strains the crystal by up to 2.2% and shifts atoms by up to 0.04 Å, which is averaged out in the structure that is given.", "Spin–orbit coupling takes the ground state's density of states at the Fermi level from 0.39 to 0.25 per eV per atom."]}}